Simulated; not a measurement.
{"formula": "KSc(SO4)2", "space_group": "C2/m", "property": "effective masses", "method": {"name": "r²SCAN without spin–orbit coupling or phonons, as the bare bands' conductivity masses, averaged over each edge's carriers at 300 K", "program": "The DFT code and BoltzTraP2 26.3.1"}, "notes": ["A carrier's mass is the harmonic mean over directions.", "The distance to the next band is the least at one k-point, among the states within 0.1 eV of the edge.", "Values are capped at 50 mₑ. A heavier mass is only rough, and the interpolation's noise can make it far too light.", "Coordinates of k are in the reciprocal axes of the conventional cell.", "The remaining notes are on the crystal's structure and ground state.", "The gap in r²SCAN is typically 20 to 30% too narrow, by our tests."], "caution": "Some of these results are doubtful; see the notes after them.", "structure": {"cell": {"a": 8.487, "b": 5.296, "c": 7.924, "beta": 94.02}, "sites": [["K", "2a", 0, 0, 0], ["Sc", "2c", 0, 0, 0.5], ["S", "4i", 0.3664, 0, 0.7127], ["O", "4i", 0.2352, 0, 0.5792], ["O", "4i", 0.3127, 0, 0.8818], ["O", "8j", 0.0346, 0.2726, 0.3135]], "relaxed_in": "r²SCAN", "starting_structure": "a calculated one from the Materials Project"}, "values": {"electron_mass_mₑ": 3.6, "electron_masses_by_direction_mₑ": {"along b": 1.4, "along a": 9.5, "normal to the ab plane": "over 50"}, "electron_density_of_states_mass_mₑ": 6.6, "effective_density_of_conduction_states_at_300_K_per_cm3": 4.2e+20, "conduction_bottom_at": "zone-boundary point k = (1, 0, 0)", "distance_to_the_next_conduction_band_eV": 0.17, "hole_mass_mₑ": 3.9, "hole_masses_by_direction_mₑ": {"along b": 2.1, "at 17° from [10−1]": 3.5, "at 13° from [101]": "over 50"}, "hole_density_of_states_mass_mₑ": 8.0, "effective_density_of_valence_states_at_300_K_per_cm3": 5.7e+20, "valence_top_at": "zone-boundary point k = (0, 0, 0.5)", "distance_to_the_next_valence_band_eV": 0.06}, "ground_state": {"method": "r²SCAN", "program": "dft", "energy_above_hull_meV_per_atom": 0, "magnetic_order": "none"}, "notes_on_the_results": {"notes": ["Electrons, whose edge lies at the zone-boundary point k = (1, 0, 0): 1.40 mₑ along b, 9.46 along a and 140 normal to the ab plane, with a harmonic mean of 3.62. Their density-of-states mass, with all bands and valleys, is 6.58 mₑ. At the edge's own wavevector, the next band lies 0.21 eV higher. Among the states within 0.1 eV of the edge, that vertical distance falls to about 0.17 eV.", "The valence band comes within 0.02 eV of its top at the zone-boundary point k = (1, 0, 0) too.", "Holes, whose edge lies at the zone-boundary point k = (0, 0, 0.5): 2.09 mₑ along b, 3.46 at 17° from [10−1] and 100 at 13° from [101], with a harmonic mean of 3.86. Their band comes within 0.02 eV of that edge at the zone-boundary point k = (1, 0, 0), where the gap counts as direct. Their density-of-states mass, with all bands and valleys, is 8.03 mₑ. At the edge's own wavevector, the next band lies 0.14 eV lower. Among the states within 0.1 eV of the edge, that vertical distance falls to about 0.06 eV.", "The remaining notes are on the crystal's structure and ground state.", "Learned potentials relaxed some other structures of this formula and put them higher, and DFT didn't calculate them, so one may still be lower."], "on_the_method": {"known_error": "We have no test on bands as narrow as its electrons' and holes', whose masses depend strongly on the functional, and whose real carriers often hop as small polarons."}}, "run_times": {"this_property": ["r²SCAN single point with band energies (12 atoms, 48 k-points, bands at 88 k-points): 24 s on 4 vCPUs (Intel Xeon).", "r²SCAN single point with band energies, 4 runs (12 atoms, 48 k-points): from 7 s (bands at 320 k-points) to 15 s (bands at 281 k-points) on 16 vCPUs, summing to 49 s.", "BoltzTraP2, band interpolation and Boltzmann transport (12 atoms, 8 bands, 594 irreducible k-points): 13 s on 4 vCPUs (AMD EPYC).", "Together these used 16 vCPU-minutes."]}}